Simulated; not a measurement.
{"subject": "Segregation of B to the coincidence interface of Cu(111) with Ti-terminated TiN(111)", "series": ["Guests at the coincidence interface of Cu(111) with Ti-terminated TiN(111), in which the guest changes", "B at the interfaces of Cu (fcc), in which the other material or the faces that meet changes"], "method": "Plane-wave PAW r²SCAN, at a cutoff of 510 eV, with no spin–orbit coupling, zero-point energy or entropy. The periodic cell has 147 sites and one guest for every 0.66 nm² of the interface, 8.8 Å from its images. Its size is fixed, and its second interface, whose atoms are held, is 14.7 Å away across the Cu. The learned potential PET-MAD proposed forms at the interface from 47 starts. r²SCAN relaxed 6 of those forms, mostly the likeliest to be lowest. The perfect crystal, in a cell of 108 sites, was searched likewise. The starts had the guest both on sites and in holes, and an atom that it replaces goes to the perfect crystal. A guest beside a vacancy wasn't tried, and a large one may lie lower there. Nor was it tried on the sites of the TiN or inside that, where it may lie lower. Relaxations ran to 0.015 eV/Å, looser than the program's default, on 6 k-points with a Gaussian smearing of 0.25 eV. Each energy is a single point on 35 k-points, at a smearing of 0.15 eV, with a search for lower electronic states, extrapolated to no smearing. In those the program solves a few k-points and interpolates to the rest, which isn't its default, and the search's trials take a coarser mesh. The other cells' meshes are about as dense. The other methods are such single points on r²SCAN's lowest structures, scaled to their own volume of Cu: PBEsol (480 eV, lengths × 0.9964) and RPBE (480 eV, lengths × 1.0269). Neighbours are an element's atoms up to 1.25 times as far as its nearest. A segregation energy is a form's energy less that of the guest's lowest form in the perfect crystal, so a negative one means that the interface binds it. Whether the guest would dissolve or precipitate isn't tested.", "known_errors": "In our tests on 6 cases at interfaces, twice the area moved the lowest segregation energy by 0.04 eV on average (8% of the mean size, and at most 0.11 eV), and the change in the work of separation by 0.07 eV on average (8% of the mean size, and at most 0.18 eV). Harder searches on other potentials found a form over 0.05 eV lower, in the bulk or at the interface, in none of 20 random cases, and on the faces in 4 of 20. None of those tests had a compound wire or SiO2. ", "lab_check": "Too few measurements could be compared to pass or fail our segregation energies at interfaces. Against the only one, a loosely measured enthalpy at Al's interface with Al₂O₃, r²SCAN bound the guest too weakly, by 57% of the measured size.", "clean_interface": {"method": "r²SCAN", "surface_cells_of_wire_and_partner": [4, 3], "angle_between_their_shortest_lattice_vectors_deg": 30.0, "wire_strain_percent": 0, "partner_principal_strains_percent": [-2.4, -2.4], "wire_thickness_A": 14.7, "partner_thickness_A": 9.6, "wire_atoms_in_a_full_layer": 12, "wire_atoms_added_at_the_interface": 0, "wires_outer_layers": [{"atoms": 12, "spacing_from_the_partners_first_layer_A": 2.27}], "pairs_across_the_interface": {"Cu-N": {"shortest_A": 3.52}, "Cu-Ti": {"shortest_A": 2.5, "within_3.5_A": {"pairs_per_nm2": 54.2, "mean_A": 2.87}}}, "work_of_separation_J_m2": 3.65, "work_of_parting_one_layer_within_the_wire_J_m2": 3.0, "found_by": "learned potentials' searches over translations and the number of the wire's atoms, with the lowest forms relaxed in r²SCAN. The orientation and termination were chosen, and the interface was kept sharp."}, "in_the_perfect_crystal": [{"form": "interstitial", "r²SCAN": {"nearest_site_of_the_clean_cell_A": 1.79, "guest_to_neighbours_A": {"Cu": [1.94, 1.94, 1.94, 1.94, 1.94, 1.94]}, "guest_Voronoi_volume_A3": 7.3, "largest_move_of_the_host_A": 0.15, "guest_Bader_charge_e": -0.24, "guest_Hirshfeld_moment_muB": 0.0}, "PBEsol": {"guest_Hirshfeld_moment_muB": 0.0}, "RPBE": {"guest_Hirshfeld_moment_muB": 0.0}}, {"form": "in place of Cu", "r²SCAN": {"site_without_the_guest": {"neighbours": "12 Cu at a mean 2.53 Å", "Voronoi_volume_A3": 11.4}, "guest_to_neighbours_A": {"Cu": [2.46, 2.46, 2.46, 2.46, 2.46, 2.46, 2.46, 2.46, 2.47, 2.47, 2.47, 2.47]}, "guest_Voronoi_volume_A3": 10.6, "largest_move_of_the_host_A": 0.07, "guest_Bader_charge_e": -0.37, "guest_Hirshfeld_moment_muB": 0.0, "above_the_lowest_eV": 0.14}}], "at_the_interface": [{"form": "interstitial, 0.5 Å from the plane", "such_places_per_nm2": 4.52, "r²SCAN": {"nearest_site_of_the_clean_cell_A": 1.61, "guest_to_neighbours_A": {"Cu": [2.0, 2.0, 2.0, 2.4], "Ti": [2.32, 2.32, 2.32]}, "guest_Voronoi_volume_A3": 9.3, "largest_move_of_the_host_A": 0.45, "guest_Bader_charge_e": -0.83, "guest_Hirshfeld_moment_muB": 0.0, "segregation_energy_eV": -1.38}, "PBEsol": {"guest_Hirshfeld_moment_muB": 0.0}, "RPBE": {"guest_Hirshfeld_moment_muB": 0.0}}, {"form": "interstitial, 0.3 Å from the plane", "such_places_per_nm2": 4.52, "r²SCAN": {"nearest_site_of_the_clean_cell_A": 1.69, "guest_to_neighbours_A": {"Cu": [1.96, 1.96, 1.96], "Ti": [2.22, 2.22, 2.22]}, "guest_Voronoi_volume_A3": 9.1, "largest_move_of_the_host_A": 0.27, "guest_Bader_charge_e": -0.9, "guest_Hirshfeld_moment_muB": 0.0, "segregation_energy_eV": -1.31}}, {"form": "in place of Cu, 1.1 Å from the plane", "such_places_per_nm2": 4.52, "r²SCAN": {"site_without_the_guest": {"neighbours": "9 Cu at a mean 2.55 Å and 3 Ti at a mean 2.75 Å", "Voronoi_volume_A3": 12.3}, "guest_off_that_site_A": 0.47, "guest_to_neighbours_A": {"Cu": [2.14, 2.14, 2.14], "Ti": [2.37, 2.37, 2.38]}, "guest_Voronoi_volume_A3": 10.6, "largest_move_of_the_host_A": 0.33, "guest_Bader_charge_e": -0.85, "guest_Hirshfeld_moment_muB": 0.0, "segregation_energy_eV": -1.05}}, {"form": "interstitial, 0.6 Å from the plane", "such_places_per_nm2": 13.55, "r²SCAN": {"nearest_site_of_the_clean_cell_A": 0.91, "guest_to_neighbours_A": {"Cu": [1.98, 2.04, 2.07, 2.27, 2.37], "Ti": [2.29, 2.38, 2.61]}, "guest_Voronoi_volume_A3": 9.3, "largest_move_of_the_host_A": 1.24, "guest_Bader_charge_e": -0.75, "guest_Hirshfeld_moment_muB": 0.0, "segregation_energy_eV": -0.9}}, {"form": "in place of Cu, 0.7 Å from the plane (the roomiest site)", "such_places_per_nm2": 13.55, "r²SCAN": {"site_without_the_guest": {"neighbours": "9 Cu at a mean 2.54 Å and 2 Ti at a mean 2.81 Å", "Voronoi_volume_A3": 12.5}, "guest_off_that_site_A": 0.8, "guest_to_neighbours_A": {"Cu": [2.09, 2.09, 2.18, 2.2], "Ti": [2.36, 2.38, 2.58]}, "guest_Voronoi_volume_A3": 10.2, "largest_move_of_the_host_A": 1.16, "guest_Bader_charge_e": -0.75, "guest_Hirshfeld_moment_muB": 0.0, "segregation_energy_eV": -0.76}}], "lowest_form": {"segregation_energy_eV": {"r²SCAN": -1.38, "PBEsol": -1.29, "RPBE": -1.25}, "agreement": "The methods agree on the sign. In r²SCAN, PBEsol and RPBE the interface binds the guest. They span 0.13 eV, or 9% of the largest."}, "cohesion": {"method": "The cell is parted between its two materials by 13 Å of vacuum, with a dipole correction, and relaxed. The change in the work of separation is the guest's energy on the faces less that in its lowest form at the interface (Rice and Wang's measure), so a positive one strengthens it and a negative one embrittles it. This is ideal brittle parting, with no plasticity, and it matters only as far as the guest gathers there. r²SCAN relaxed 7 of the potential's forms on the faces. The two materials stay joined at the cell's second interface.", "lab_check": "This sort missed its lab check, of the sign of a guest's effect on adhesion. With the guest in the lowest form that counted on either face, r²SCAN (in some cases r²SCAN+rVV10) had the right sign in 12 of 13 cases where it lowers a measured adhesion, and in 6 of 11 where it raises one (3 of 11 before we found values on oxides' faces unsound, and stopped counting them). With the guest kept on the wire's face those were 9 of 13 and 9 of 11. Most of the measurements are loose, and a bare face can be far more reactive than a real one.", "doubts": ["Some of these results are doubtful; see the notes after them."], "with_the_guest_on_the_face_of_the_wire": {"form": "added, 0.5 Å beneath the outermost plane of the face of Cu", "r²SCAN": {"guest_to_neighbours_A": {"Cu": [1.9, 2.04, 2.05, 2.06, 2.08]}, "guest_Voronoi_volume_A3": 8.7, "largest_move_of_the_host_A": 1.12, "guest_Bader_charge_e": -0.23, "guest_Hirshfeld_moment_muB": 0.0, "change_in_work_function_eV": -0.2, "segregation_energy_eV": -0.36}, "PBEsol": {"guest_Hirshfeld_moment_muB": 0.0}, "RPBE": {"guest_Hirshfeld_moment_muB": 0.0}, "change_in_work_of_separation_eV_per_guest": {"r²SCAN": 1.02, "PBEsol": 0.94, "RPBE": 1.03}, "at_this_coverage": {"r²SCAN": {"J_m2": 0.25, "percent_of_the_clean_work": 6.7}}, "agreement": "The methods agree on the sign. In r²SCAN, PBEsol and RPBE it raises the work of this parting, which isn't the easiest. They span 0.09 eV, or 9% of the largest."}, "with_the_guest_on_the_face_of_the_other_material": {"form": "added, 1.4 Å beyond the outermost plane of the face of TiN", "r²SCAN": {"guest_to_neighbours_A": {"Ti": [2.14, 2.14, 2.14]}, "largest_move_of_the_host_A": 0.04, "guest_Bader_charge_e": -1.35, "guest_Hirshfeld_moment_muB": 0.16, "change_in_work_function_eV": 0.2, "segregation_energy_eV": -0.9}, "PBEsol": {"guest_Hirshfeld_moment_muB": 0.05}, "RPBE": {"guest_Hirshfeld_moment_muB": 0.08}, "change_in_work_of_separation_eV_per_guest": {"r²SCAN": 0.47, "PBEsol": 0.49, "RPBE": 0.48}, "at_this_coverage": {"r²SCAN": {"J_m2": 0.11, "percent_of_the_clean_work": 3.1}}, "agreement": "The methods agree on the sign. In r²SCAN, PBEsol and RPBE it raises the work of separation of the interface. They span 0.02 eV, or 4% of the largest."}, "notes_on_the_results": {"doubts": ["In r²SCAN, PBEsol and RPBE, on the faces, the cell without the guest is magnetic, and the guest can change its moments.", "The clean Cu parts more easily within itself, so this isn't where the joint would break, and its own atoms may also gain by staying on the other face."]}}, "structure": {"about": "The lowest form at the interface, relaxed in r²SCAN, in Å, from the guest outwards. The interface is normal to z.", "cell": [[7.585, 4.379, 0.0], [-7.585, 4.379, 0.0], [0.0, 0.0, 24.258]], "atoms": "B 0.00 0.00 0.00; Cu -1.74 -0.76 -0.64; Cu 0.22 1.88 -0.64; Cu 1.54 -1.12 -0.64; Ti -0.80 -1.45 1.62; Ti 1.66 0.04 1.62; Ti -0.86 1.42 1.62; Cu 0.00 0.00 -2.40; Cu -0.17 -2.75 -0.62; Cu -2.29 1.54 -0.62; Cu 2.48 1.22 -0.62; N 0.85 -1.45 2.78; N -1.69 -0.01 2.78; N 0.83 1.47 2.78; Ti 1.67 -2.92 1.59; Ti -3.37 0.03 1.59; Ti 1.70 2.91 1.59; Cu -1.27 -2.15 -2.78; Cu -1.22 2.18 -2.78; Cu 2.51 -0.02 -2.78; Cu -2.59 0.02 -2.76; Cu 1.29 -2.25 -2.76; Cu 1.32 2.25 -2.75; Ti 0.00 0.01 4.01; Cu 3.88 -0.72 -0.76; Cu -4.12 -1.03 -0.64; N -1.70 -2.92 2.75; N 3.38 0.00 2.75; N -1.69 2.94 2.75; Ti 4.18 1.47 1.60; Ti 4.22 -1.48 1.59; Cu -4.63 1.33 -0.64; Ti 2.53 -1.45 3.98; Ti -2.53 -1.46 3.98; Ti -0.01 2.93 3.98; Ti 0.00 -2.92 3.99; Ti 2.53 1.47 3.99; Ti -2.53 1.47 3.99; Cu 0.02 -1.43 -4.76; Cu -1.25 0.71 -4.77; Cu 1.24 0.74 -4.76; Cu -0.02 -4.35 -2.79; Cu -3.75 2.20 -2.79; Cu 3.79 2.16 -2.79; N -4.21 -1.45 2.76; N -4.22 1.47 2.76; Cu 5.03 1.39 -0.75; N -0.85 -1.46 5.26; N 1.69 0.01 5.26; N -0.85 1.47 5.26; Cu -2.53 -1.45 -4.83; Cu 2.54 -1.46 -4.83; Cu 0.01 2.93 -4.83; Cu -5.05 0.01 -2.77; Cu 5.06 0.00 -2.85; Cu -1.26 -3.63 -4.85; Cu 1.27 -3.64 -4.84; Cu -3.79 0.74 -4.84; Cu -2.51 2.91 -4.85; Cu 3.78 0.73 -4.85; N 1.68 -2.91 5.25; N -3.37 0.01 5.25; N 1.68 2.93 5.25; Cu 6.29 -0.66 -0.76; Ti 5.06 0.00 3.97; Ti -5.06 0.01 3.98; Cu -6.41 -0.29 -0.64; Ti 0.84 -1.45 6.53; Ti 0.84 1.47 6.53; Ti -1.69 0.00 6.53; N 4.21 -1.45 5.25; N 4.21 1.46 5.25; Ti 6.76 0.03 1.59; Cu -1.26 -0.72 -6.86; Cu 1.27 -0.72 -6.86; Cu 0.00 1.46 -6.86; Cu -5.05 -1.45 -4.84; N -6.74 0.00 2.76; Ti -1.69 -2.91 6.52; Ti 3.37 0.00 6.52; Ti -1.69 2.93 6.53; Cu 0.00 -2.90 -6.88; Cu 2.52 1.46 -6.88; Cu -2.51 1.46 -6.88; N 0.00 0.01 7.76; Cu -3.79 -0.73 -6.89; Cu 2.53 -2.92 -6.89; Ti -4.21 -1.45 6.52; Cu -2.53 -2.92 -6.90; Cu 3.80 -0.73 -6.90; Ti -4.22 1.47 6.52; N 0.00 -2.91 7.72; N 2.53 1.47 7.72; N -2.53 1.47 7.72; N 2.53 -1.45 7.76; N -2.53 -1.45 7.76; N 0.00 2.93 7.76; N 6.74 0.01 5.25; Cu 0.00 0.00 -8.94; Ti -0.83 -1.48 8.90; Ti 1.70 0.03 8.90; Ti -0.88 1.47 8.90; N 5.05 0.01 7.76; N -5.06 0.01 7.76; Cu 1.26 -2.18 -8.94; Cu 1.26 2.19 -8.94; Cu -2.52 0.00 -8.94; Cu -1.27 -2.18 -8.94; Cu 2.53 0.00 -8.94; Cu -1.26 2.20 -8.94; Cu -6.32 -0.72 -6.89; Ti -6.74 0.00 6.52; Cu 6.33 -0.72 -6.90; Ti 1.65 -2.91 8.90; Ti -3.36 0.03 8.90; Ti 1.70 2.90 8.90; Ti 4.18 1.47 8.90; Cu 0.01 -4.37 -8.94; Cu -3.79 2.19 -8.94; Cu -3.80 -2.18 -8.94; Ti 4.23 -1.48 8.90; Cu -5.06 0.00 -8.95; Cu 5.06 0.00 -8.96; Cu -0.03 -1.46 -11.00; Cu -1.26 0.76 -11.01; Cu 1.28 0.71 -11.01; Ti 6.75 0.03 8.90; Cu 1.20 -0.84 11.18; Cu -1.34 -0.61 11.18; Cu 0.13 1.47 11.18; Cu 2.53 -1.45 -11.00; Cu -2.53 -1.45 -11.00; Cu 0.00 2.93 -11.00; Cu 0.00 -2.91 11.11; Cu 2.53 1.47 11.11; Cu -2.53 1.47 11.11; Cu 1.27 -3.61 -11.01; Cu 2.50 2.92 -11.01; Cu -3.77 0.71 -11.01; Cu 3.80 0.77 -11.01; Cu 3.72 -0.61 11.18; Cu -2.40 -2.91 11.18; Cu -1.33 3.54 11.18; Cu -3.86 -0.84 11.18; Cu 5.03 -1.46 -11.01; Cu -4.92 1.47 11.18; Cu 6.34 0.72 -11.01; Cu -6.39 -0.61 11.18"}, "run_times": ["relaxations with the learned potential PET-MAD, which propose the guest's sites, 4 runs (108 to 147 atoms): 178 to 326 s each on 16 vCPUs (AMD EPYC).", "r²SCAN relaxation, 15 runs (108 to 148 atoms): 95 to 1,679 s each on 8 vCPUs (AMD EPYC, AMD EPYC 9755, Intel Xeon).", "r²SCAN single point, with a search for lower electronic states, in the DFT code, 3 runs (108 to 147 atoms): 36 to 212 s each on one H200.", "r²SCAN single point, with a search for lower electronic states, in the DFT code, 7 runs (108 to 148 atoms): 643 to 2,120 s each on 16 vCPUs (AMD EPYC, AMD EPYC 9755, Intel Xeon).", "PBEsol stresses of the perfect crystal, for its lattice, in the DFT code (1 atoms): 4 s on 16 vCPUs (AMD EPYC).", "PBEsol single point, with a search for lower electronic states, in the DFT code (109 atoms): 286 s on 16 vCPUs (Intel Xeon).", "PBEsol single point, with a search for lower electronic states, in the DFT code, 3 runs (108 to 147 atoms): 22 to 71 s each on one H200.", "RPBE stresses of the perfect crystal, for its lattice, in the DFT code (1 atoms): 5 s on 16 vCPUs (AMD EPYC).", "RPBE single point, with a search for lower electronic states, in the DFT code (109 atoms): 527 s on 16 vCPUs (Intel Xeon).", "RPBE single point, with a search for lower electronic states, in the DFT code, 4 runs (108 to 148 atoms): 30 to 92 s each on one H100.", "PBEsol single point, with a search for lower electronic states, in the DFT code, 3 runs (148 atoms): 29 to 93 s each on one H100.", "RPBE single point, with a search for lower electronic states, in the DFT code, 2 runs (147 atoms): 28 to 65 s each on one H200.", "r²SCAN relaxation, 13 runs (146 to 148 atoms): 27 to 54 s each on one H100.", "r²SCAN relaxation, in which at least one calculation stopped for want of memory, 2 runs: 1,624 to 2,212 s each on 16 vCPUs (AMD EPYC 9755).", "r²SCAN single point, with a search for lower electronic states, in the DFT code, 2 runs (148 atoms): 146 to 170 s each on one H100."]}